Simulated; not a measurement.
{"formula": "CaAlF5", "space_group": "P2_1/c", "property": "refractive index and optical absorption", "method": {"name": "r²SCAN by independent particles, moved to HSE06's gap, without excitons, local fields, phonons or spin–orbit coupling", "program": "dft", "known_error": "In our tests on 54 crystals with direct gaps over 1.2 eV, it missed the refractive index measured below the gap by 3% on average, while Abbe numbers were about a quarter too high, and absorption near the edge was often only half the measured."}, "notes": ["The onsets rest on HSE06's gap, which is too narrow in such halides, and leave out excitons, which lower a real edge and so take back part of that error. In our tests on five, that gap lay from 1.5 eV under the measured edge of absorption to 0.3 above it.", "The remaining notes are on the crystal's structure and ground state.", "The gap of a halide in r²SCAN is typically 25 to 35% too narrow, by our tests."], "values": {"refractive_index_at_long_wavelengths": 1.39, "electronic_permittivity": 1.92, "refractive_index_at_589_nm": 1.39, "birefringence_at_long_wavelengths": 0.005, "birefringence_at_589_nm": 0.005, "abbe_number": 120, "onset_of_direct_absorption_at_1_per_μm_eV": 10.15, "onset_above_band_gap_eV": 0.51, "onset_of_direct_absorption_at_10_per_μm_eV": 10.88, "direct_absorption_at_589_nm_per_μm": 0, "efficiency_of_an_ideal_solar_cell_0.5_μm_thick_by_direct_absorption_percent": 0.0}, "structure": {"cell": {"a": 5.334, "b": 9.83, "c": 7.305, "beta": 109.8}, "sites": [["Ca", "4e", 0.0297, 0.0199, 0.2552], ["Al", "4e", 0.3952, 0.247, 0.5996], ["F", "4e", 0.1182, 0.1265, 0.5562], ["F", "4e", 0.1518, 0.1184, 0.0089], ["F", "4e", 0.3418, 0.6383, 0.3616], ["F", "4e", 0.3634, 0.212, 0.341], ["F", "4e", 0.3879, 0.6092, 0.8159]], "relaxed_in": "r²SCAN", "starting_structure": "a calculated one from the Materials Project"}, "ground_state": {"method": "r²SCAN", "program": "dft", "energy_above_hull_meV_per_atom": 7, "magnetic_order": "none"}, "notes_on_the_results": {"notes": ["Every transition is moved up by 1.42 eV, which makes the least direct gap 9.64 eV, as in HSE06. That is also its band gap.", "The transition across r²SCAN's least direct gap, at Γ, is weak: its Kane energy 2|p|²/m is 0.37 eV, as a mean over polarisations. The first transition at that point whose mean Kane energy is 1 eV or more lies 0.56 eV higher.", "Direct absorption that is under 1 per μm, but can still matter in a thick piece, begins at the least direct gap of 9.64 eV.", "Some polarisation reaches 1 per μm at 9.78 eV, and at 10.19 eV all of them do, a spread of 0.41 eV. The first polarisation lies along b and the last along c, 90° apart.", "Up to 17 eV, the mean ε₂, smoothed, has a peak of 1.7 at 14.9 eV."]}, "run_times": {"this_property": ["HSE06 single point (28 atoms, 18 k-points): 16 s on 16 vCPUs (AMD EPYC).", "r²SCAN single point with independent-particle optics, 2 runs (28 atoms, 48 k-points): 19 s (1 k-point for the optics, 85 empty bands) and 8.2 min (116 empty bands) on 4 vCPUs (AMD EPYC).", "Together these used 38 vCPU-minutes."]}}